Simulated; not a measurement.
{"formula": "Gd2I5", "space_group": "P2_1/m", "property": "electric field gradients and quadrupole couplings", "method": {"name": "r²SCAN+rVV10", "program": "dft", "known_error": "In our tests on 74 crystals, none a known magnet or with a U, 83 quadrupole couplings lay typically 10% from the measured ones, but small ones can be far off, and in four salts with nearly degenerate d orbitals Fe's Mössbauer splittings were mostly 1.6 to 3 times too large."}, "notes": ["The gradients are for atoms at rest. Vzz is the tensor's principal value of largest size. A coupling is the size of eQVzz/h, for the isotope's tabulated quadrupole moment Q (Stone, IAEA, INDC(NDS)-0833, 2021). A site's number counts its element's sites in the structure's order.", "Spin–orbit coupling is left out, which can move the gradients at and beside Gd and I. In our tests it moved some heavy elements' by next to nothing, and Bi's in Bi₂Se₃ by over half.", "The gradient at Gd1 and Gd2 is less sure than the known error says: in our tests on three metals, Gd's was 0.4 to 1.6 times the measured one.", "The gradients are those of the magnetic state, whose order, uneven filling of the orbitals or slight distortion can give a site a gradient or an asymmetry that the structure's symmetry forbids. Where it makes a site's atoms differ, the largest is given. An NQR line leaves out the hyperfine field of that order, which would split it.", "The remaining notes are on the crystal's structure and ground state.", "The ground state's two gaps alone don't show whether spin–orbit coupling has inverted the bands.", "With spin–orbit coupling a gap in r²SCAN+rVV10 is usually too narrow, unless the bands are inverted, so it needn't be nearer the real one than the gap without.", "r²SCAN+rVV10 can choose the wrong magnetic order, or give one to a crystal that really has none."], "caution": "Some of these results are doubtful; see the notes after them.", "values": {"sites": {"Gd1": {"Vzz_1e21_V_per_m2": 5.38, "asymmetry": 0.03, "isotope": "155Gd", "quadrupole_coupling_size_MHz": 165, "highest_NQR_line_MHz": 82.6}, "Gd2": {"Vzz_1e21_V_per_m2": 7.91, "asymmetry": 0.42, "isotope": "155Gd", "quadrupole_coupling_size_MHz": 243, "highest_NQR_line_MHz": 125}, "I1": {"Vzz_1e21_V_per_m2": 9.51, "asymmetry": 0.78, "Vzz_axis": "at 46° to its shortest bond (to Gd)", "isotope": "127I", "quadrupole_coupling_size_MHz": 158, "highest_NQR_line_MHz": 43.4}, "I2": {"Vzz_1e21_V_per_m2": -11.3, "asymmetry": 0.96, "Vzz_axis": "along a", "isotope": "127I", "quadrupole_coupling_size_MHz": 187, "highest_NQR_line_MHz": 49.8}, "I3": {"Vzz_1e21_V_per_m2": -21.6, "asymmetry": 0.28, "Vzz_axis": "at 89° to its shortest bond (to Gd)", "isotope": "127I", "quadrupole_coupling_size_MHz": 360, "highest_NQR_line_MHz": 106}, "I4": {"Vzz_1e21_V_per_m2": -3.56, "asymmetry": 0.47, "Vzz_axis": "at 85° to its shortest bond (to Gd)", "isotope": "127I", "quadrupole_coupling_size_MHz": 59.2, "highest_NQR_line_MHz": 17.1}, "I5": {"Vzz_1e21_V_per_m2": -4.74, "asymmetry": 0.24, "Vzz_axis": "at 38° to its shortest bond (to Gd)", "isotope": "127I", "quadrupole_coupling_size_MHz": 78.9, "highest_NQR_line_MHz": 23.4}}}, "structure": {"cell": {"a": 8.728, "b": 4.204, "c": 14.302, "beta": 91.33}, "sites": [["Gd", "2e", 0.102, 0.25, 0.153], ["Gd", "2e", 0.5891, 0.25, 0.6599], ["I", "2e", 0.1407, 0.25, 0.9254], ["I", "2e", 0.3101, 0.25, 0.4887], ["I", "2e", 0.646, 0.25, 0.2799], ["I", "2e", 0.64, 0.25, 0.8815], ["I", "2e", 0.9485, 0.25, 0.6862]], "relaxed_in": "r²SCAN+rVV10", "starting_structure": "a guess, made by putting other elements into another crystal's structure, and relaxing or resizing it with learned potentials"}, "ground_state": {"method": "r²SCAN+rVV10", "program": "dft", "energy_above_hull_meV_per_atom": 9, "magnetic_order": "ferromagnetic", "kind_of_order_is_decided_in_this_method": false}, "notes_on_the_results": {"notes": ["By Löwdin's projections, I1's p orbital along the axis of Vzz holds 1.71 electrons, and the two across it 1.78 each on average; I2's p orbital along the axis of Vzz holds 1.83 electrons, and the two across it 1.73 each on average; I3's p orbital along the axis of Vzz holds 1.88 electrons, and the two across it 1.73 each on average. These counts move charge from anions to cations, so they compare only between sites with like neighbours, and to about 0.03 electron. In our tests an imbalance of under 0.2 electron followed the gradient poorly.", "Where the asymmetry is near 1, Vzz's sign and axis say little.", "The remaining notes are on the crystal's structure and ground state.", "The crystal's relaxation moved far from the starting structure.", "The magnetic order is undecided, since the lowest states are too close to rank with confidence.", "In r²SCAN+rVV10, a gap as narrow as this crystal's is often half the real one, or less."]}, "run_times": {"this_property": ["r²SCAN+rVV10 single point with electric field gradients (14 atoms, 96 k-points, spin-polarised): 3.0 min on 16 vCPUs (Intel Xeon).", "r²SCAN+rVV10 single point (14 atoms, 96 k-points, spin-polarised): 2.5 min on 16 vCPUs (Intel Xeon).", "Together these used 87 vCPU-minutes."]}}